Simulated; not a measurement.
{"material": "Fm-3m LaS(100) on R-3m PtCoO₂(01-12)", "family": "joints between two conductors", "design": {"substrate": "PtCoO2", "film": "LaS", "fit": 1}, "method": "One abrupt interface between two stoichiometric slabs in vacuum, at 0 K, with the film strained to the substrate. Indices are on the axes of each space group's standard setting. Each crystal was relaxed beforehand in r²SCAN+rVV10 in VASP. The learned potential PET-MAD ranked its faces and endings, and with D3 chose the arrangement, and but for magnetic metals and some other magnets set the film's thinning and inner displacements and each slab's far face, which DFT holds as they are. r²SCAN+rVV10 in our DFT code (PAW, 480 eV, dipole correction) relaxed up to 6 Å on each side of the interface, and the same atoms of each slab alone, for up to three pairs of endings. The values are those of the pair with the highest work of separation less the cost of its two cuts, which is the potential's less what the bare slabs gain in DFT.", "check_against_measurements": {"summary": "The works were compared with published values for 30 pairs. The 6 pairs of solid elements, whose values rest on estimated surface energies, were 0.27 J/m² off (root mean square), but the 24 of a metal on a carbide, nitride or boride, mostly measured as liquid drops and then raised by 28% (the median by which the solid metals' calculated surface energies exceed their liquids' measured surface tensions), were 1.3 J/m² too high on average, and their differences hardly beat predicting none (1.15 against 1.26 J/m²). The work functions of 41 faces, nearly all of elements, were 0.31 eV off, and 0.11 eV too low on average. Works between other compounds, and the distance, are unchecked. About a fifth of the library was added after this comparison: most of its magnets, ordered alloys and semimetals, every crystal of over 24 atoms, and those with Pr, Nd or a noble gas.", "properties": {"work of separation": {"bar": "missed, with an error in a change of 1.18 J/m², against a bar of 0.45 and 1.44 for predicting no change", "least_change_taken_as_resolved": "1.45 J/m²"}, "contact potential": {"bar": "missed, with an error in a change of 0.41 eV, against a bar of 0.30 and 0.82 for predicting no change", "least_change_taken_as_resolved": "0.45 eV"}}}, "warnings": ["Nothing tests how far the two crystals would react in time, or whether this interface could be grown. Other faces, endings or oxygen contents can give very different values."], "substrate": {"formula": "PtCoO2", "space_group": "R-3m", "lattice_lengths_A": [2.815, 2.815, 17.819], "face": "(01-12)", "cells_in_the_ending": 1, "outer_planes_before_relaxing": "O, PtCo at 0.5 Å, O at 1.1 Å, O at 2.4 Å", "on_the_relaxed_bare_face": "each element's outermost atom lies at a depth of 0.0 Å for O, 0.5 Å for Co and 0.6 Å for Pt", "bare_work_function_eV": 5.08}, "film": {"formula": "LaS", "space_group": "Fm-3m", "lattice_lengths_A": [5.866, 5.866, 5.866], "face": "(100)", "cells_in_the_ending": 1, "outer_planes_before_relaxing": "LaS, LaS at 2.9 Å", "on_the_relaxed_bare_face": "each element's outermost atom lies at a depth of 0.0 Å for S and 0.3 Å for La", "note": "The lattice lengths are the unstrained crystal's, and the bare levels the strained film's.", "bare_work_function_eV": 2.04}, "fit": "6 cells of LaS(100) on 6 of PtCoO₂(01-12), with [011] along [2-1-10], in 104.0 Å² and 168 atoms; the film is strained by +1.8% and −1.0% in the plane and +0.0% along its normal", "values": {"work_of_separation_J_per_m2": 2.17, "shortest_distance_across_A": 2.27, "contact_potential_eV": -3.04}, "standard_errors": {}, "definitions": {"work_of_separation_J_per_m2": "The energy to part the interface into two relaxed slabs, with the film still strained.", "shortest_distance_across_A": "The shortest distance between an atom of the substrate and one of the film.", "contact_potential_eV": "The film's work function less the substrate's, on the bare faces that join."}, "search": ["the learned potential PET-MAD, with D3's dispersion, relaxed 32 placings, and has a work of separation of 2.29 J/m² for this one", "PtCoO₂ ends, before relaxing and in one cell of its face, in O, PtCo at 0.5 Å, O at 1.1 Å, O at 2.4 Å", "LaS ends, before relaxing and in one cell of its face, in LaS, LaS at 2.9 Å"], "other_endings": [], "bonding": "shortest distance across 2.27 Å (La–O, the film's atom first); contacts within 1.17 times their covalent radii and 0.7 Å of both atoms' shortest: La–O 9.6 per nm² at 2.27–3.05 Å, La–Co 4.8 per nm² at 2.56–3.14 Å, La–Pt 5.8 per nm² at 2.76–3.11 Å", "structure": {"cell_A": [[8.446, 0.0, 0.0], [0.0, 12.316, 0.0], [0.0, 0.0, 35.84]], "symbols": "O Co Pt O O Co Pt O O Co Pt O O Co Pt O O Co Pt O O Co Pt O O Co Pt O O Co Pt O O Co Pt O O Co Pt O O Co Pt O O Co Pt O O Co Pt O O Co Pt O O Co Pt O O Co Pt O O Co Pt O O Co Pt O O Co Pt O O Co Pt O O Co Pt O O Co Pt O O Co Pt O O Co Pt O O Co Pt O O Co Pt O O Co Pt O O Co Pt O O Co Pt O O Co Pt O La S La S La S La S La S La S La S La S La S La S La S La S La S La S La S La S La S La S La S La S La S La S La S La S", "substrate_atoms": 120, "positions_from_the_learned_potential_A": [[1.41, 2.41, 6.97], [0.0, 3.49, 7.48], [1.41, 0.53, 7.52], [1.41, 4.72, 7.94], [0.0, 3.09, 9.28], [1.41, 4.24, 9.78], [8.45, 1.15, 9.83], [0.0, 5.38, 10.32], [1.41, 3.73, 11.61], [0.0, 4.87, 12.13], [1.41, 1.79, 12.13], [1.41, 6.01, 12.69], [0.0, 4.37, 13.97], [1.41, 5.52, 14.52], [0.0, 2.44, 14.47], [0.0, 0.52, 15.0], [1.41, 5.03, 16.47], [8.43, 0.0, 16.84], [1.41, 3.04, 16.89], [1.41, 1.11, 17.44], [1.41, 8.57, 6.97], [0.0, 9.65, 7.48], [1.41, 6.69, 7.52], [1.41, 10.88, 7.94], [0.0, 9.25, 9.28], [1.41, 10.4, 9.78], [8.45, 7.31, 9.83], [0.0, 11.53, 10.32], [1.41, 9.89, 11.61], [0.0, 11.03, 12.13], [1.41, 7.95, 12.13], [1.41, 12.18, 12.66], [0.01, 10.53, 13.95], [1.41, 11.68, 14.48], [0.01, 8.58, 14.42], [0.0, 6.67, 15.0], [1.41, 11.18, 16.33], [8.42, 6.22, 16.93], [1.41, 9.25, 16.8], [1.41, 7.32, 17.54], [4.23, 2.41, 6.97], [2.82, 3.49, 7.48], [4.22, 0.53, 7.52], [4.23, 4.72, 7.94], [2.82, 3.09, 9.28], [4.22, 4.24, 9.78], [2.81, 1.15, 9.83], [2.82, 5.38, 10.32], [4.22, 3.73, 11.61], [2.82, 4.87, 12.13], [4.22, 1.79, 12.13], [4.22, 6.01, 12.67], [2.82, 4.37, 13.97], [4.22, 5.53, 14.51], [2.81, 2.44, 14.47], [2.81, 0.52, 15.0], [4.24, 5.04, 16.41], [2.83, 12.32, 16.85], [4.24, 3.05, 16.89], [4.24, 1.1, 17.45], [4.23, 8.57, 6.97], [2.82, 9.65, 7.48], [4.22, 6.69, 7.52], [4.23, 10.88, 7.94], [2.82, 9.25, 9.28], [4.22, 10.4, 9.78], [2.81, 7.31, 9.83], [2.82, 11.53, 10.32], [4.22, 9.89, 11.61], [2.82, 11.03, 12.13], [4.22, 7.95, 12.13], [4.22, 12.18, 12.65], [2.81, 10.53, 13.95], [4.22, 11.69, 14.47], [2.8, 8.58, 14.42], [2.81, 6.67, 15.0], [4.22, 11.18, 16.3], [2.85, 6.22, 16.93], [4.21, 9.26, 16.73], [4.26, 7.38, 17.4], [7.04, 2.41, 6.97], [5.63, 3.49, 7.48], [7.04, 0.53, 7.52], [7.04, 4.72, 7.94], [5.63, 3.09, 9.28], [7.04, 4.24, 9.78], [5.63, 1.15, 9.83], [5.63, 5.38, 10.32], [7.04, 3.73, 11.61], [5.63, 4.87, 12.13], [7.04, 1.79, 12.13], [7.04, 6.02, 12.67], [5.63, 4.38, 13.97], [7.04, 5.53, 14.51], [5.63, 2.44, 14.44], [5.63, 0.53, 14.94], [7.03, 5.04, 16.41], [5.63, 12.3, 16.8], [7.02, 3.05, 16.88], [7.02, 1.1, 17.45], [7.04, 8.57, 6.97], [5.63, 9.65, 7.48], [7.04, 6.69, 7.52], [7.04, 10.88, 7.94], [5.63, 9.25, 9.28], [7.04, 10.4, 9.78], [5.63, 7.31, 9.83], [5.63, 11.53, 10.32], [7.04, 9.89, 11.61], [5.63, 11.03, 12.13], [7.04, 7.95, 12.13], [7.04, 12.18, 12.65], [5.63, 10.54, 13.94], [7.04, 11.69, 14.47], [5.63, 8.59, 14.41], [5.63, 6.68, 14.95], [7.04, 11.18, 16.3], [5.63, 6.24, 16.88], [7.06, 9.26, 16.74], [7.01, 7.38, 17.4], [3.53, 2.7, 28.62], [1.42, 4.75, 28.87], [1.43, 4.75, 25.83], [3.53, 2.7, 25.82], [3.54, 2.72, 22.93], [1.42, 4.75, 22.87], [1.42, 4.79, 19.16], [3.5, 2.8, 20.13], [3.53, 10.91, 28.62], [1.42, 0.64, 28.87], [1.43, 0.64, 25.83], [3.53, 10.91, 25.82], [3.55, 10.91, 22.86], [1.42, 0.65, 22.82], [1.43, 0.77, 19.68], [3.48, 10.92, 19.98], [3.53, 6.8, 28.62], [1.42, 8.86, 28.87], [1.43, 8.85, 25.83], [3.53, 6.8, 25.82], [3.54, 6.79, 22.92], [1.42, 8.86, 22.8], [1.41, 8.74, 19.48], [3.5, 6.68, 20.16], [7.76, 2.7, 28.62], [5.64, 4.75, 28.87], [5.65, 4.75, 25.83], [7.76, 2.7, 25.82], [7.75, 2.72, 22.93], [5.65, 4.75, 22.84], [5.65, 4.67, 19.14], [7.79, 2.79, 20.12], [7.76, 10.91, 28.62], [5.64, 0.64, 28.87], [5.65, 0.64, 25.83], [7.76, 10.91, 25.82], [7.74, 10.91, 22.85], [5.65, 0.65, 22.8], [5.64, 0.83, 19.37], [7.81, 10.93, 19.98], [7.76, 6.8, 28.62], [5.64, 8.86, 28.87], [5.65, 8.85, 25.83], [7.76, 6.8, 25.82], [7.75, 6.79, 22.92], [5.65, 8.85, 22.8], [5.63, 8.57, 19.14], [7.77, 6.68, 20.16]], "relaxed_positions_A": [[1.41, 2.41, 6.97], [0.0, 3.49, 7.48], [1.41, 0.53, 7.52], [1.41, 4.72, 7.94], [0.0, 3.09, 9.28], [1.41, 4.24, 9.78], [8.45, 1.15, 9.83], [0.0, 5.38, 10.32], [1.41, 3.73, 11.61], [0.0, 4.87, 12.13], [1.41, 1.79, 12.13], [1.41, 6.02, 12.68], [0.0, 4.37, 13.97], [1.41, 5.52, 14.53], [0.01, 2.43, 14.47], [0.01, 0.51, 15.0], [1.41, 5.01, 16.42], [8.43, -0.05, 16.85], [1.41, 3.01, 16.85], [1.41, 1.07, 17.43], [1.41, 8.57, 6.97], [0.0, 9.65, 7.48], [1.41, 6.69, 7.52], [1.41, 10.88, 7.94], [0.0, 9.25, 9.28], [1.41, 10.4, 9.78], [8.45, 7.31, 9.83], [0.0, 11.53, 10.32], [1.41, 9.89, 11.61], [0.0, 11.03, 12.13], [1.41, 7.95, 12.13], [1.41, 12.18, 12.65], [0.0, 10.52, 13.95], [1.41, 11.67, 14.48], [0.01, 8.56, 14.43], [0.01, 6.67, 15.02], [1.41, 11.14, 16.29], [8.41, 6.18, 16.96], [1.41, 9.21, 16.8], [1.41, 7.27, 17.59], [4.23, 2.41, 6.97], [2.82, 3.49, 7.48], [4.22, 0.53, 7.52], [4.23, 4.72, 7.94], [2.82, 3.09, 9.28], [4.22, 4.24, 9.78], [2.81, 1.15, 9.83], [2.82, 5.38, 10.32], [4.22, 3.73, 11.61], [2.82, 4.87, 12.13], [4.22, 1.79, 12.13], [4.22, 6.02, 12.67], [2.82, 4.37, 13.97], [4.23, 5.53, 14.52], [2.81, 2.43, 14.47], [2.81, 0.51, 15.0], [4.25, 5.01, 16.38], [2.84, 12.27, 16.85], [4.23, 3.01, 16.83], [4.23, 1.06, 17.47], [4.23, 8.57, 6.97], [2.82, 9.65, 7.48], [4.22, 6.69, 7.52], [4.23, 10.88, 7.94], [2.82, 9.25, 9.28], [4.22, 10.4, 9.78], [2.81, 7.31, 9.83], [2.82, 11.53, 10.32], [4.22, 9.89, 11.61], [2.82, 11.03, 12.13], [4.22, 7.95, 12.13], [4.22, 12.18, 12.64], [2.81, 10.52, 13.95], [4.22, 11.69, 14.46], [2.81, 8.56, 14.43], [2.81, 6.67, 15.02], [4.22, 11.16, 16.26], [2.85, 6.18, 16.96], [4.21, 9.24, 16.71], [4.24, 7.37, 17.45], [7.04, 2.41, 6.97], [5.63, 3.49, 7.48], [7.04, 0.53, 7.52], [7.04, 4.72, 7.94], [5.63, 3.09, 9.28], [7.04, 4.24, 9.78], [5.63, 1.15, 9.83], [5.63, 5.38, 10.32], [7.04, 3.73, 11.61], [5.63, 4.87, 12.13], [7.04, 1.79, 12.13], [7.04, 6.02, 12.67], [5.63, 4.38, 13.96], [7.03, 5.53, 14.52], [5.63, 2.44, 14.43], [5.63, 0.53, 14.93], [7.01, 5.01, 16.38], [5.63, 12.24, 16.87], [7.03, 3.01, 16.83], [7.03, 1.06, 17.46], [7.04, 8.57, 6.97], [5.63, 9.65, 7.48], [7.04, 6.69, 7.52], [7.04, 10.88, 7.94], [5.63, 9.25, 9.28], [7.04, 10.4, 9.78], [5.63, 7.31, 9.83], [5.63, 11.53, 10.32], [7.04, 9.89, 11.61], [5.63, 11.03, 12.13], [7.04, 7.95, 12.13], [7.04, 12.18, 12.64], [5.63, 10.54, 13.94], [7.04, 11.69, 14.46], [5.63, 8.58, 14.4], [5.63, 6.68, 14.96], [7.04, 11.17, 16.26], [5.63, 6.2, 17.03], [7.05, 9.24, 16.71], [7.02, 7.37, 17.45], [3.53, 2.7, 28.62], [1.42, 4.75, 28.86], [1.42, 4.75, 25.83], [3.53, 2.7, 25.82], [3.54, 2.72, 22.94], [1.42, 4.75, 22.87], [1.42, 4.84, 19.13], [3.46, 2.8, 20.13], [3.53, 10.91, 28.62], [1.42, 0.64, 28.86], [1.42, 0.64, 25.83], [3.53, 10.91, 25.82], [3.54, 10.9, 22.86], [1.42, 0.65, 22.81], [1.42, 0.77, 19.68], [3.5, 10.91, 19.98], [3.53, 6.8, 28.62], [1.42, 8.86, 28.86], [1.42, 8.85, 25.83], [3.53, 6.8, 25.82], [3.53, 6.78, 22.94], [1.42, 8.86, 22.78], [1.42, 8.75, 19.52], [3.51, 6.67, 20.18], [7.75, 2.7, 28.62], [5.64, 4.75, 28.86], [5.64, 4.75, 25.83], [7.75, 2.7, 25.82], [7.75, 2.72, 22.94], [5.64, 4.75, 22.86], [5.64, 4.66, 19.07], [7.82, 2.8, 20.13], [7.75, 10.91, 28.62], [5.64, 0.64, 28.86], [5.64, 0.64, 25.83], [7.75, 10.91, 25.82], [7.74, 10.9, 22.86], [5.64, 0.65, 22.77], [5.64, 0.81, 19.39], [7.78, 10.92, 19.98], [7.75, 6.8, 28.62], [5.64, 8.86, 28.86], [5.64, 8.85, 25.83], [7.75, 6.8, 25.82], [7.75, 6.78, 22.94], [5.64, 8.84, 22.79], [5.64, 8.48, 19.19], [7.77, 6.67, 20.18]], "largest_force_eV_per_A": 0.062}, "run_times": ["structure search with the learned potential PET-MAD and D3 (168 atoms): 316 s on 16 vCPUs (AMD EPYC).", "r²SCAN+rVV10 relaxation of a slab in our DFT code, 3 runs (48 to 168 atoms): 42 to 509 s each on 16 vCPUs (AMD EPYC).", "r²SCAN+rVV10 single point of a slab in our DFT code, 3 runs (48 to 168 atoms): 55 to 492 s each on 16 vCPUs (AMD EPYC)."]}